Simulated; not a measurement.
{"material": "Ag(001) on Ti-ended Ti₂SnC(0001) (211 MAX structure)", "family": "metal films on conducting carbides and nitrides", "design": {"metal": "Ag(001)", "substrate": "Ti2SnC(0001):Ti"}, "interface": "Ag(001) on Ti-ended Ti₂SnC(0001) (211 MAX structure)", "metal_structure": "fcc", "model": "A clean film on a clean face, at 0 K. It is strained to a common cell with at least six of its atoms to a layer, and never to a smaller one or a multiple of that, even where the two lattices match, so it usually meets the face at many different sites. The work of adhesion is the work to part them, or twice the metal's surface energy if that is less. The contact angle follows from it by the Young–Dupré equation.", "method": "r²SCAN+rVV10 with PAW at 450 eV, in the DFT code. The learned potential PET-MAD searched for the face's reconstruction and the film's placing, and DFT relaxed the lowest that it found, with the ceramic's lower half held and the film's outer layers rigid. There is no dipole correction. Each material's crystal and surface energy, and an insulator's band edges, were calculated once beforehand, and aren't among this design's timed runs.", "check_against_measurements": {"summary": "The work of adhesion was compared with published wetting, mostly read at second hand (Samsonov 1980, Xiao 1996, Nicholas 1998, Frage 2002, and others). Nearly all is of liquid drops, whose works were divided by 0.78, the median ratio of the liquids' measured tensions to the calculated surface energies. Only six pairs on these crystals were scored, too few for a verdict. Changes between Ag, Cu, Co and Ni on TiN were 0.89 J/m² off, against 1.68 for predicting none. The one change of substrate was 2.7 J/m² off, against a single doubtful angle for Co on ZrN, so the least change is supported only for a change of metal. On TiN and TiC, Ag, Cu, Co and Sn came out 0.5 to 1.2 J/m² too high. Pairs that reacted in the laboratory or were disputed were left out, though some are allowed here, such as Co on TiC. The angle was not scored, and the height is unchecked. Those six are all on the rock salt structure. Two that were found later, Cu on Mo₂C and Ag on Ti₂SnC, were missed by 0.1 and 0.2 J/m². The second was calculated to wet fully, so its value is just twice silver's surface energy. The other structures are unchecked, as are films of Sb, Bi and compounds.", "properties": {"work of adhesion": {"bar": "missed, with an error in a change of 1.30 J/m² where at most 0.45 was allowed, on 4 independent changes where 8 were needed", "least_change_taken_as_resolved": "1.5 J/m²"}}}, "warnings": ["This face's ending names its highest atoms, or an ionic crystal's highest cation, which needn't make up its whole outer plane."], "caution": "Some of these results are doubtful; see the notes after them.", "work_of_adhesion_J_per_m2": 2.59, "work_to_part_J_per_m2": 3.36, "work_to_part_before_sides_relax_J_per_m2": 3.4, "work_to_part_by_PET_MAD_J_per_m2": 3.09, "given_back_as_sides_relax_J_per_m2": {"film": 0.02, "ceramic": 0.02}, "contact_angle_degrees": 0, "metal_surface_energy_J_per_m2": 1.29, "ceramic_surface_energy_mean_of_both_faces_J_per_m2": 2.21, "first_layer_above_highest_ceramic_atom_angstrom": 2.32, "first_layer_to_nearest_ceramic_atom": {"Ag–Ti": {"least_angstrom": 2.73, "mean_angstrom": 2.78, "film_atoms": 10, "film_atoms_near_the_least": 10, "near_means_within_angstrom": 0.35}, "Ag–C": {"least_angstrom": 3.49, "mean_angstrom": 3.62, "film_atoms": 10, "film_atoms_near_the_least": 10, "near_means_within_angstrom": 0.35}, "Ag–Sn": {"least_angstrom": 7.02, "mean_angstrom": 7.04, "film_atoms": 10, "film_atoms_near_the_least": 10, "near_means_within_angstrom": 0.35}}, "in_the_top_angstrom_of_a_cell_of_the_bare_face": "1 Ti", "area_angstrom2": 77.6, "film_principal_strains": [-0.0143, -0.0515], "angle_as_laid_between_film_shortest_in_plane_bond_and_face_shortest_repeat_degrees": 0.0, "k_mesh": [5, 2, 1], "crystals": ["Ti₂SnC is indexed in P63/mmc, with a = 3.156 Å, c = 13.692 Å, as DFT relaxed it. It started from the Materials Project's entry mp-3871, which PET-MAD relaxed first."], "structure_relaxed_by_PET_MAD": {"cell_angstrom": [[4.734, 2.733, 0.0], [-4.734, 13.666, 0.0], [0.0, 0.0, 31.384]], "elements": ["Ti", "Ti", "Ti", "Ti", "Ti", "Ti", "Ti", "Ti", "Ti", "C", "C", "C", "C", "C", "C", "C", "C", "C", "Ti", "Ti", "Ti", "Ti", "Ti", "Ti", "Ti", "Ti", "Ti", "Sn", "Sn", "Sn", "Sn", "Sn", "Sn", "Sn", "Sn", "Sn", "Ti", "Ti", "Ti", "Ti", "Ti", "Ti", "Ti", "Ti", "Ti", "C", "C", "C", "C", "C", "C", "C", "C", "C", "Ti", "Ti", "Ti", "Ti", "Ti", "Ti", "Ti", "Ti", "Ti", "Sn", "Sn", "Sn", "Sn", "Sn", "Sn", "Sn", "Sn", "Sn", "Ag", "Ag", "Ag", "Ag", "Ag", "Ag", "Ag", "Ag", "Ag", "Ag", "Ag", "Ag", "Ag", "Ag", "Ag", "Ag", "Ag", "Ag", "Ag", "Ag", "Ag", "Ag", "Ag", "Ag", "Ag", "Ag", "Ag", "Ag", "Ag", "Ag", "Ag", "Ag", "Ag", "Ag", "Ag", "Ag", "Ag", "Ag", "Ag", "Ag"], "positions_angstrom": [[-3.166, 9.158, 17.1], [-1.546, 11.818, 17.103], [-1.584, 6.423, 17.097], [0.018, 9.098, 17.129], [0.013, 3.654, 17.102], [1.584, 6.378, 17.161], [-0.006, 14.608, 17.126], [-3.122, 14.552, 17.098], [3.154, 3.658, 17.158], [-3.156, 10.952, 15.997], [-1.562, 13.657, 16.002], [-1.58, 8.221, 16.004], [0.013, 10.928, 15.997], [-0.001, 5.477, 16.029], [1.585, 8.199, 16.012], [-4.734, 13.677, 16.011], [1.586, 2.729, 16.027], [3.159, 5.471, 16.023], [-1.57, 10.025, 14.888], [0.004, 12.764, 14.887], [0.01, 7.292, 14.905], [1.58, 10.027, 14.893], [1.585, 4.563, 14.916], [-1.578, 4.558, 14.91], [-3.153, 12.759, 14.892], [-1.573, 15.5, 14.903], [0.0, 1.825, 14.909], [-3.152, 9.106, 12.547], [-1.575, 11.841, 12.546], [-1.572, 6.372, 12.552], [0.005, 9.104, 12.55], [0.005, 3.642, 12.557], [1.583, 6.372, 12.557], [0.002, 14.576, 12.549], [1.581, 0.911, 12.552], [3.158, 3.643, 12.556], [-1.578, 10.022, 10.214], [0.0, 12.755, 10.214], [0.0, 7.289, 10.214], [1.578, 10.022, 10.214], [1.578, 4.556, 10.214], [-1.578, 4.556, 10.214], [-3.156, 12.755, 10.214], [3.156, 1.822, 10.214], [0.0, 1.822, 10.214], [-3.156, 10.933, 9.098], [-1.578, 13.666, 9.098], [-1.578, 8.2, 9.098], [-0.0, 10.933, 9.098], [-0.0, 5.467, 9.098], [1.578, 8.2, 9.098], [4.734, 2.733, 9.098], [1.578, 2.733, 9.098], [3.156, 5.467, 9.098], [-3.156, 9.111, 7.999], [-1.578, 11.844, 7.999], [-1.578, 6.378, 7.999], [0.0, 9.111, 7.999], [0.0, 3.644, 7.999], [1.578, 6.378, 7.999], [0.0, 14.578, 7.999], [1.578, 0.911, 7.999], [3.156, 3.644, 7.999], [-1.573, 10.019, 5.5], [0.005, 12.752, 5.5], [0.005, 7.286, 5.5], [1.583, 10.019, 5.5], [1.583, 4.552, 5.5], [-1.573, 4.552, 5.5], [-3.151, 12.752, 5.5], [-1.573, 15.486, 5.5], [0.005, 1.819, 5.5], [-1.13, 3.035, 19.539], [1.278, 4.403, 19.479], [-0.198, 6.953, 19.473], [-1.616, 9.503, 19.456], [-3.041, 11.967, 19.476], [-4.486, 14.339, 19.506], [-2.493, 5.403, 19.509], [-3.822, 7.834, 19.479], [-0.488, 13.028, 19.456], [-1.98, 15.522, 19.471], [-1.579, 1.121, 21.696], [0.798, 2.499, 21.673], [-0.623, 4.958, 21.673], [-2.03, 7.422, 21.677], [-3.418, 9.898, 21.671], [-4.868, 12.337, 21.678], [1.728, 6.322, 21.696], [0.323, 8.796, 21.679], [-1.057, 11.274, 21.671], [-2.501, 13.717, 21.678], [-1.084, 3.052, 23.847], [1.283, 4.419, 23.847], [-0.137, 6.879, 23.847], [-1.557, 9.339, 23.847], [-2.977, 11.799, 23.847], [-4.398, 14.259, 23.847], [-2.504, 5.512, 23.847], [-3.924, 7.972, 23.847], [-0.61, 13.165, 23.847], [-2.031, 15.625, 23.847], [-1.557, 1.139, 25.884], [0.81, 2.506, 25.884], [-0.61, 4.965, 25.884], [-2.031, 7.425, 25.884], [-3.451, 9.885, 25.884], [-4.871, 12.345, 25.884], [1.757, 6.332, 25.884], [0.336, 8.792, 25.884], [-1.084, 11.252, 25.884], [-2.504, 13.712, 25.884]]}, "structure_relaxed_by_DFT": {"cell_angstrom": [[4.734, 2.733, 0.0], [-4.734, 13.666, 0.0], [0.0, 0.0, 31.384]], "elements": ["Ti", "Ti", "Ti", "Ti", "Ti", "Ti", "Ti", "Ti", "Ti", "C", "C", "C", "C", "C", "C", "C", "C", "C", "Ti", "Ti", "Ti", "Ti", "Ti", "Ti", "Ti", "Ti", "Ti", "Sn", "Sn", "Sn", "Sn", "Sn", "Sn", "Sn", "Sn", "Sn", "Ti", "Ti", "Ti", "Ti", "Ti", "Ti", "Ti", "Ti", "Ti", "C", "C", "C", "C", "C", "C", "C", "C", "C", "Ti", "Ti", "Ti", "Ti", "Ti", "Ti", "Ti", "Ti", "Ti", "Sn", "Sn", "Sn", "Sn", "Sn", "Sn", "Sn", "Sn", "Sn", "Ag", "Ag", "Ag", "Ag", "Ag", "Ag", "Ag", "Ag", "Ag", "Ag", "Ag", "Ag", "Ag", "Ag", "Ag", "Ag", "Ag", "Ag", "Ag", "Ag", "Ag", "Ag", "Ag", "Ag", "Ag", "Ag", "Ag", "Ag", "Ag", "Ag", "Ag", "Ag", "Ag", "Ag", "Ag", "Ag", "Ag", "Ag", "Ag", "Ag"], "positions_angstrom": [[-3.157, 9.152, 17.068], [-1.543, 11.823, 17.072], [-1.563, 6.41, 17.05], [0.028, 9.092, 17.091], [0.027, 3.657, 17.039], [1.594, 6.373, 17.098], [-0.006, 14.614, 17.087], [-3.12, 14.572, 17.052], [3.157, 3.665, 17.097], [-3.15, 10.952, 15.981], [-1.559, 13.662, 15.981], [-1.571, 8.217, 15.982], [0.019, 10.929, 15.981], [0.011, 5.476, 15.978], [1.596, 8.201, 15.979], [-4.725, 13.682, 15.979], [1.594, 2.736, 15.977], [3.169, 5.474, 15.973], [-1.563, 10.026, 14.864], [0.011, 12.764, 14.864], [0.017, 7.296, 14.862], [1.586, 10.03, 14.864], [1.594, 4.564, 14.858], [-1.571, 4.561, 14.86], [-3.144, 12.757, 14.864], [-1.563, 15.498, 14.861], [0.009, 1.824, 14.86], [-3.153, 9.114, 12.533], [-1.574, 11.847, 12.533], [-1.574, 6.382, 12.533], [0.003, 9.114, 12.532], [0.004, 3.647, 12.532], [1.581, 6.381, 12.531], [0.003, 14.58, 12.532], [1.583, 0.913, 12.532], [3.159, 3.646, 12.531], [-1.578, 10.022, 10.214], [0.0, 12.755, 10.214], [0.0, 7.289, 10.214], [1.578, 10.022, 10.214], [1.578, 4.556, 10.214], [-1.578, 4.556, 10.214], [-3.156, 12.755, 10.214], [3.156, 1.822, 10.214], [0.0, 1.822, 10.214], [-3.156, 10.933, 9.098], [-1.578, 13.666, 9.098], [-1.578, 8.2, 9.098], [-0.0, 10.933, 9.098], [-0.0, 5.467, 9.098], [1.578, 8.2, 9.098], [4.734, 2.733, 9.098], [1.578, 2.733, 9.098], [3.156, 5.467, 9.098], [-3.156, 9.111, 7.999], [-1.578, 11.844, 7.999], [-1.578, 6.378, 7.999], [0.0, 9.111, 7.999], [0.0, 3.644, 7.999], [1.578, 6.378, 7.999], [0.0, 14.578, 7.999], [1.578, 0.911, 7.999], [3.156, 3.644, 7.999], [-1.573, 10.019, 5.5], [0.005, 12.752, 5.5], [0.005, 7.286, 5.5], [1.583, 10.019, 5.5], [1.583, 4.552, 5.5], [-1.573, 4.552, 5.5], [-3.151, 12.752, 5.5], [-1.573, 15.486, 5.5], [0.005, 1.819, 5.5], [-1.15, 3.028, 19.425], [1.257, 4.392, 19.403], [-0.17, 6.931, 19.406], [-1.62, 9.422, 19.418], [-3.05, 11.88, 19.43], [-4.455, 14.31, 19.439], [-2.505, 5.452, 19.442], [-3.9, 7.877, 19.434], [-0.568, 13.067, 19.421], [-1.99, 15.56, 19.405], [-1.58, 1.136, 21.618], [0.802, 2.496, 21.583], [-0.624, 4.96, 21.581], [-2.033, 7.439, 21.589], [-3.476, 9.891, 21.607], [-4.882, 12.36, 21.621], [1.738, 6.316, 21.619], [0.342, 8.779, 21.623], [-1.092, 11.228, 21.609], [-2.493, 13.703, 21.59], [-1.088, 3.049, 23.751], [1.279, 4.416, 23.751], [-0.141, 6.876, 23.751], [-1.562, 9.336, 23.751], [-2.982, 11.796, 23.751], [-4.402, 14.256, 23.751], [-2.508, 5.509, 23.751], [-3.929, 7.969, 23.751], [-0.615, 13.163, 23.751], [-2.035, 15.622, 23.751], [-1.562, 1.136, 25.788], [0.806, 2.503, 25.788], [-0.615, 4.963, 25.788], [-2.035, 7.423, 25.788], [-3.455, 9.883, 25.788], [-4.876, 12.343, 25.788], [1.752, 6.329, 25.788], [0.332, 8.789, 25.788], [-1.088, 11.249, 25.788], [-2.508, 13.709, 25.788]]}, "work_of_adhesion_is_capped": "The calculated work to part is larger than the metal's own work of cohesion, so the work of adhesion is the latter. The work to part is the interface's, and a margin of under about 0.1 J/m² doesn't settle which would break first.", "notes_on_the_results": {"known_limit": "The work to part is the strained film's, while the metal's surface energy is the unstrained one. The contact angle, the cap on the work of adhesion and any interface energy therefore mix the two, and may be biased where the strain changes the film's area by over 5%, as it does in this cell. The size of that bias wasn't calculated. "}, "run_times": ["search of a film's placings with PET-MAD (112 atoms): 65 s on 16 vCPUs (AMD EPYC).", "r²SCAN+rVV10 relaxation of a slab, 5 runs (40 to 112 atoms): 36 to 440 s each on 16 vCPUs (AMD EPYC, Intel Xeon)."]}